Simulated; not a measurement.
{"title": "Oxidant's insertion, on α-cristobalite SiO₂(101) with 4.9 single silanols per nm²: first SiMeCl₃ binds at O–H and loses Cl as HCl; and in this step O₃ enters the grafted atom's bond to Me", "sort": "oxidant's insertion", "process": "Steps of this sort occur in a co-reactant's half-cycle of atomic layer deposition. These molecules and this surface are one of many combinations that were calculated for comparison, and need not be a working process.", "equation": "O–SiMeCl₂* + O₃ → O–SiCl₂(OOOMe)*", "notation": "A star marks what is bound to the surface. The atoms before a grafted atom count the surface's hydrogens that its ligands have taken, and it may be bonded to more. Me is methyl.", "surface": "α-cristobalite SiO₂(101) with 4.9 single silanols per nm², carrying the product of O–H* + SiMeCl₃ → O–SiMeCl₂* + HCl. Its Si atom is bonded to one O of the face's own", "molecules": ["SiMeCl₃, trichloro(methyl)silane", "O₃, ozone"], "series": [{"series": "on α-cristobalite SiO₂(101) with 4.9 single silanols per nm²: first SiCl₃L binds at O–H and loses Cl as HCl; and in this step O₃ enters the grafted atom's bond to L", "what_changes": "the ligand L", "here": "Me"}, {"series": "on α-cristobalite SiO₂(101) with 4.9 single silanols per nm²: first a precursor of Si binds at O–H and loses Cl as HCl; and in this step O₃ enters the grafted atom's bond to Me", "what_changes": "the rest of the precursor", "here": "SiMeCl₃"}], "method": {"slab": "The slab was cut from the bulk crystal, with two sheets of tetrahedra. Its lowest layers are held at the bulk's places, and their cut bonds are capped with H. Its top was annealed with the learned potential PET-MAD-S 1.6, and r²SCAN+rVV10 then chose among several forms. The cell has r²SCAN+rVV10's own lattice constants. For this record DFT relaxed all but the 40 held atoms of the slab's 118 (Si₃₃CH₁₈O₆₄Cl₂), in a periodic cell of 12.86 by 12.86 Å at 99° (1.63 nm²) that is 27.5 Å high.", "dft": "Plane-wave PAW DFT in our DFT code, with a cutoff of 540 eV (around which the plane waves fade out), the Γ point alone, Gaussian smearing of 0.01 eV and a dipole correction. Each gas is one molecule in a box, at the same cutoff. Structures were converged on r²SCAN+rVV10's own forces, to 0.03 eV/Å unless a doubt says otherwise, by our optimiser, in which a learned potential only chooses the next point. Each energy is then a single point with a search for lower electronic states, magnetic ones included. The values in HSE06-D3(BJ), rev-vdW-DF2, RPBE and ωB97M-V are such single points on r²SCAN+rVV10's structures, and not those methods' own minima or saddles. RPBE has no dispersion term, so can put a state that dispersion binds, as it does a large adsorbed molecule, far too high.", "search": "Paths were searched with the potential PET-MAD (PET-MAD-S 1.6, learned from r²SCAN without spin), with D3(BJ) added. From 1 choice of reacting atoms it relaxed 283 poses with the bonds half made, tried to climb from 2 of them to saddles, and drove the bonds from 30 other starts, and found 3 paths, repeats included. A second learned potential made 114 further searches for saddles and relaxed 200 poses of the adsorbed gas. 4 of the lowest paths were then tried in DFT. A path, or another reaction altogether, may exist.", "zero_point_terms": "They are harmonic, from the vibrations of 11 atoms at and around the reacting bonds, with all the others held. Each is for r²SCAN+rVV10's own states, and needn't suit a method whose value is between others."}, "known_errors": ["This sort of step hasn't been checked against measurements. Where 17 of our saddles' energies from the gas were set against experiments, mostly for small molecules on silicon and metals, r²SCAN+rVV10 was off by 0.38 eV on average (70% of their mean size), and too low in 16. On the same structures the error was 0.30 eV (55%) in rev-vdW-DF2, 0.28 eV (51%) in RPBE.", "In 97 random steps of this kind, searched with one potential, a second search with twice the tries found a path more than 0.1 eV lower, or one with no barrier, in 16, where barriers averaged 0.9 eV. Three slower ones hadn't ended, and neither search can find a mechanism that wasn't among its routes.", "On our structures, mostly of non-metals, VASP's single points repeated 133 of r²SCAN+rVV10's barriers to 0.008 eV on average (1% of their mean size), and 159 reaction energies to 0.012 eV (1%). A finer k-mesh moved such values by under 0.01 eV on average (under 1%), and by 0.17 eV at most.", "Energies are electronic ones, extrapolated to no smearing, with no zero-point, thermal or entropy terms and no spin–orbit coupling. They hold for this slab and coverage, and the slab's size wasn't varied for this case."], "doubts": ["Ozone is partly a diradical, which one determinant describes poorly, so its barriers are less sure than the others'."], "reacting_bonds": {"where_the_product's_search_began": "with an end oxygen going to each atom", "bonds_to_form": ["Si112–O119", "C113–O121"], "bonds_to_break": ["Si112–C113"]}, "outcome": "No path for this step was found, so the barrier is unknown. One search ended thus: “The search hadn't ended after 540 DFT calculations.” The product is the lowest that a separate search with the potential found, relaxed by DFT.", "values": [{"quantity": "barrier", "definition": "No path was found.", "eV": null}, {"quantity": "adsorption energy", "definition": "The energy of the adsorbed complex less that of the reactants apart. It's negative where the gas binds, before it reacts. Only places near the reacting sites were searched.", "eV": {"r²SCAN+rVV10": -0.31, "HSE06-D3(BJ)": -0.18, "rev-vdW-DF2": -0.22, "RPBE": 0.21, "ωB97M-V": -0.27}, "agreement": "The slab's 4 methods with dispersion agree on the sign, and span 0.13 eV, or 42% of r²SCAN+rVV10's value. RPBE, without dispersion, has the opposite sign to r²SCAN+rVV10.", "zero_point_term_to_add_eV": {"r²SCAN+rVV10": 0.03}}, {"quantity": "reaction energy", "definition": "The energy of the surface after the step less that of the reactants apart. It's negative where the step releases energy.", "eV": {"r²SCAN+rVV10": -2.81, "HSE06-D3(BJ)": -2.71, "rev-vdW-DF2": -2.48, "RPBE": -1.78, "ωB97M-V": -3.01}, "agreement": "The slab's 4 methods with dispersion agree on the sign, and span 0.53 eV, or 19% of r²SCAN+rVV10's value. RPBE, without dispersion, has the same sign as r²SCAN+rVV10.", "zero_point_term_to_add_eV": {"r²SCAN+rVV10": 0.16}}], "states": {"about": "All of these are r²SCAN+rVV10's, unless a key names another method. An atom's number is its place in the cell, and a bonded neighbour is any atom within about 1.3 times the sum of the covalent radii, which at a saddle can be a mere contact. Energies count from the surface before the step, with any arriving gas far away. Stiff vibrations are the harmonic ones above 1300 cm⁻¹, of the atoms around the reacting bonds alone. Atoms' moments are Hirshfeld's. A slab's gap and edges are those of the whole thin slab at its k-points, surface states and underside included, so they aren't the material's own. Where a molecule has no bound empty level, its LUMO is a state of its box. The dipole is the whole cell's, and is positive where its positive end is on top.", "in_order": [{"state": "the surface before the step", "is": "a minimum", "lengths_Å": {"Si112–C113": 1.83}, "stiff_vibrations_per_cm": [1438, 1443, 3031, 3106, 3128], "bonded_neighbours_Å": {"Si112": "O98 1.61, C113 1.83, Cl117 2.04, Cl118 2.08", "C113": "H114 1.09, H115 1.09, H116 1.09, Si112 1.83"}, "bader_charges_e": {"Si112": 3.09, "C113": -0.81}, "gap_eV": {"r²SCAN+rVV10": 6.6, "HSE06-D3(BJ)": 7.66}, "band_edges_from_the_vacuum_eV": {"r²SCAN+rVV10": {"highest_filled": -7.95, "lowest_empty": -1.35}, "HSE06-D3(BJ)": {"highest_filled": -8.86, "lowest_empty": -1.2}}, "dipole_e_Å": 0.12}, {"state": "the arriving gas", "is": "a molecule of O₃", "bonded_neighbours_Å": {"O119": "O120 1.27", "O121": "O120 1.27"}, "bader_charges_e": {"O119": -0.1, "O121": -0.1}, "moments_muB": {"molecule": 0.0, "O119": 0.34, "O121": -0.34}, "homo_lumo_gap_eV": {"r²SCAN+rVV10": 2.37, "HSE06-D3(BJ)": 4.42}}, {"state": "the adsorbed complex", "is": "a minimum off the path, the lowest that was found with the gas whole, which may lie at another site", "energy_eV": -0.31, "lengths_Å": {"O119–Si84": 3.28, "O119–Cl117": 3.25}, "stiff_vibrations_per_cm": [1431, 1436, 3037, 3125, 3133], "bonded_neighbours_Å": {"Si84": "O79 1.61, O88 1.62, O60 1.62, O107 1.63", "Cl117": "Si112 2.04", "O119": "O120 1.27"}, "bader_charges_e": {"Si84": 3.35, "Cl117": -0.76, "O119": -0.14, "sum over the atoms from the gas": -0.03}, "moments_muB": {"cell": 0.0, "O121": -0.26, "O119": 0.25}, "gap_eV": {"r²SCAN+rVV10": 2.21, "HSE06-D3(BJ)": 4.13}, "dipole_e_Å": 0.08}, {"state": "the surface after the step", "is": "a minimum", "energy_eV": -2.81, "lengths_Å": {"Si112–O119": 1.66, "C113–O121": 1.44, "Si112–C113": 4.31}, "stiff_vibrations_per_cm": [1437, 1453, 1495, 3037, 3139, 3143], "bonded_neighbours_Å": {"Si112": "O98 1.59, O119 1.66, Cl117 2.02, Cl118 2.03", "C113": "H116 1.09, H114 1.09, H115 1.09, O121 1.44", "O119": "O120 1.48, Si112 1.66", "O121": "O120 1.41, C113 1.44"}, "bader_charges_e": {"Si112": 3.2, "C113": 0.47, "O119": -0.85, "O121": -0.55, "sum over the atoms from the gas": -1.45}, "gap_eV": {"r²SCAN+rVV10": 4.99, "HSE06-D3(BJ)": 6.78}, "band_edges_from_the_vacuum_eV": {"r²SCAN+rVV10": {"highest_filled": -7.63, "lowest_empty": -2.65}, "HSE06-D3(BJ)": {"highest_filled": -8.7, "lowest_empty": -1.91}}, "dipole_e_Å": 0.07}]}, "structures": {"about": "Positions in Å of the reacting groups and the atoms that hold them, with the vacuum along +z. The slab is periodic in its plane, so two bonded atoms may be printed a cell apart. The minima and saddles are r²SCAN+rVV10's.", "the surface before the step": "O98 1.34 11.25 13.77; Si112 1.20 11.05 15.36; C113 1.66 9.36 15.92; H114 1.61 9.27 17.00; H115 2.67 9.12 15.58; H116 0.97 8.64 15.48; Cl117 -0.68 11.57 15.92; Cl118 2.48 12.45 16.20", "the surface after the step": "O98 1.40 11.15 13.85; Si112 1.00 11.19 15.39; C113 2.28 7.09 15.74; H114 2.87 6.92 16.64; H115 2.52 6.35 14.98; H116 1.21 7.09 15.94; Cl117 -0.96 11.65 15.63; Cl118 2.17 12.57 16.31; O119 1.12 9.73 16.16; O120 2.55 9.36 16.10; O121 2.67 8.34 15.14"}, "run_times": ["search for the lowest product with the learned potential PET-MAD and D3(BJ), 2 runs (120 to 121 atoms): 580 to 657 s each on 16 vCPUs (AMD EPYC).", "first guesses at the step's saddles with the learned potential PET-MAD and D3(BJ), 3 runs (120 to 121 atoms): 435 to 533 s each on 16 vCPUs (AMD EPYC).", "relaxations with a learned potential, and not DFT, 4 runs (118 to 121 atoms): 16 to 36 s each on one shared H100.", "checks of the proposed structures with the learned potential PET-MAD and D3(BJ), 4 runs (120 to 121 atoms): 40 to 191 s each on 8 vCPUs (AMD EPYC, Intel Xeon).", "r²SCAN+rVV10 relaxation in our DFT code, with the learned potential PET-MAD choosing the steps, 19 runs (112 to 121 atoms): 25 to 344 s each on 16 vCPUs (AMD EPYC, Intel Xeon).", "r²SCAN+rVV10 single point in our DFT code, with a search for lower electronic states, 19 runs (112 to 121 atoms): 40 to 517 s each on 16 vCPUs (AMD EPYC, Intel Xeon).", "r²SCAN+rVV10 relaxation of a molecule in our DFT code, with the learned potential PET-MAD choosing the steps, 3 runs (3 to 8 atoms): 18 to 55 s each on 8 vCPUs (AMD EPYC).", "r²SCAN+rVV10 single point of a molecule in our DFT code, with a search for lower electronic states, 3 runs (3 to 8 atoms): 31 to 55 s each on 8 vCPUs (AMD EPYC).", "search for the step's paths with the learned potential PET-MAD and D3(BJ), 2 runs (121 atoms): 7,492 to 9,675 s each on 16 vCPUs (AMD EPYC, Intel Xeon).", "searches for saddles and their ends with a learned potential, and not DFT, 6 runs (121 atoms): 2 to 681 s each on one shared H100.", "turning groups about their bonds, with no energies, 2 runs: 2 s each on 4 vCPUs (AMD EPYC, Intel Xeon).", "r²SCAN+rVV10 search for saddles and their ends in our DFT code, with the learned potential PET-MAD choosing the steps, 2 runs (121 atoms): 33,006 to 34,014 s each on 16 vCPUs (Intel Xeon).", "rev-vdW-DF2 single point of a molecule in our DFT code, with a search for lower electronic states (3 atoms): 19 s on 8 vCPUs (AMD EPYC).", "RPBE single point of a molecule in our DFT code, with a search for lower electronic states (3 atoms): 10 s on 8 vCPUs (AMD EPYC).", "HSE06-D3(BJ) single point of a molecule in our DFT code, with a search for lower electronic states (3 atoms): 12 s on 8 vCPUs (AMD EPYC).", "ωB97M-V single point of a molecule in our DFT code, with a search for lower electronic states (3 atoms): 31 s on 8 vCPUs (AMD EPYC).", "rev-vdW-DF2 single point in our DFT code, with a search for lower electronic states, 3 runs (118 to 121 atoms): 35 to 92 s each on 16 vCPUs (AMD EPYC, Intel Xeon).", "RPBE single point in our DFT code, with a search for lower electronic states, 3 runs (118 to 121 atoms): 47 to 106 s each on 16 vCPUs (Intel Xeon).", "HSE06-D3(BJ) single point in our DFT code, with a search for lower electronic states, 3 runs (118 to 121 atoms): 15 to 17 s each on one H100.", "ωB97M-V single point in our DFT code, with a search for lower electronic states, 3 runs (118 to 121 atoms): 30 to 39 s each on one H100.", "r²SCAN+rVV10 force constants by finite differences in our DFT code, 3 runs (118 to 121 atoms): 592 to 3,839 s each on 16 vCPUs (AMD EPYC, Intel Xeon).", "r²SCAN+rVV10 force constants by finite differences in our DFT code (3 atoms): 103 s on 8 vCPUs (AMD EPYC)."]}